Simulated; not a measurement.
{"formula": "HgGeSe", "space_group": "P3m1", "property": "Bader charges", "method": {"name": "r²SCAN+rVV10, with Bader's analysis of the density", "program": "our DFT code", "known_error": "In our tests on over 100 crystals, our DFT code's and VASP's mean charges of an element differed by 0.01 e in the median, and by about 0.3 e at most, in perchlorates, where our DFT code's match a calculation with all the electrons."}, "notes": ["A Bader charge is not an oxidation state: in a salt it's usually smaller, and in an alloy it also counts how the atoms share the space.", "Our own script averages the atoms' charges, and gives any maximum of the density on a bond between two like atoms of a non-metal or metalloid to those atoms.", "The values leave out spin–orbit coupling.", "The remaining notes are on the crystal's structure and ground state.", "With spin–orbit coupling a gap in r²SCAN+rVV10 is usually too narrow, so it needn't be nearer the real one than the gap without."], "caution": "The crystal's structure or ground state is in some doubt; see the notes after the results.", "structure": {"cell": {"a": 3.623, "c": 7.21}, "sites": [["Hg", "1a", 0, 0, 0], ["Ge", "1b", "1/3", "2/3", 0.3781], ["Se", "1c", "2/3", "1/3", 0.5767]], "relaxed_in": "r²SCAN+rVV10", "starting_structure": "a calculated one from the Alexandria database"}, "values": {"mean_charges_e": {"Hg": 0.0, "Ge": 0.62, "Se": -0.62}, "mean_basin_volumes_Å3": {"Hg": 33.3, "Ge": 20.4, "Se": 28.3}}, "ground_state": {"method": "r²SCAN+rVV10", "program": "our DFT code", "energy_above_hull_meV_per_atom": 97, "magnetic_order": "none"}, "notes_on_the_results": {"notes": ["The remaining notes are on the crystal's structure and ground state.", "Another structure of this formula, one from Alexandria in space group P2_1/m, lies 25 meV per atom below the crystal.", "In r²SCAN+rVV10, a gap as narrow as this crystal's is often half the real one, or less."]}, "run_times": {"this_property": ["Our DFT code, r²SCAN+rVV10 single point with Bader charges (3 atoms, 500 k-points): 9 s on 4 vCPUs (AMD EPYC)."]}}